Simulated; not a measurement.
{"formula": "SrPdAuSi2", "space_group": "I-4m2", "property": "Mössbauer parameters", "of": {"nucleus": "197Au"}, "method": {"name": "r²SCAN", "program": "dft", "known_error": "Those of linear gold(I) were 11 to 38% too small, and those of square-planar gold(III) up to 1.9 mm/s off, most of all where the measured one is near zero."}, "notes": ["Spin–orbit coupling is left out, which can move the gradients at and beside Au. In our tests it moved some heavy elements' by next to nothing, and Bi's in Bi₂Se₃ by over half.", "The line was fitted to shifts from −1.47 to +2.45 mm/s, so one outside that range may be further off."], "structure": {"cell": {"a": 4.371, "c": 9.999}, "sites": [["Sr", "2a", 0, 0, 0], ["Pd", "2c", 0, 0.5, 0.25], ["Au", "2d", 0, 0.5, 0.75], ["Si", "4e", 0, 0, 0.3787]], "relaxed_in": "r²SCAN", "starting_structure": "a calculated one, made by putting other elements into a structure from the Materials Project or the Crystallography Open Database and relaxing it with the learned potential PET-OMat"}, "values": {"sites": {"Au": {"isomer_shift_mm_per_s": null, "quadrupole_splitting_mm_per_s": 0.31, "Vzz_1e21_V_per_m2": 2.93, "asymmetry": 0, "Vzz_axis": "along c"}}}, "ground_state": {"method": "r²SCAN", "program": "dft", "energy_above_hull_meV_per_atom": 19, "magnetic_order": "none"}, "notes_on_the_results": {"notes": ["The parameters are for atoms at rest. Velocities are for the γ ray of 77.3 keV. The splitting has the sign of eQVzz, for the ground level's tabulated quadrupole moment Q of +547 mb (Stone, IAEA, INDC(NDS)-0833, 2021).", "At Au the isomer shift comes out as +3.01 mm/s.", "By Löwdin's projections in the DFT code, Au's d orbitals hold 9.55 electrons, and dxy + dx²−y² − (dxz + dyz)/2 − dz² is 0.00, with z along the axis of Vzz. These counts move charge from anions to cations, so they compare only between sites with like neighbours, and to about 0.03 electron. A positive imbalance makes Vzz more positive, but uneven p orbitals, which aren't counted, often outweigh it.", "The isomer shift is against a source in Pt, from the density at the nucleus by a straight line that is fitted to the measured shifts of 12 sites. It misses those by nearly a fifth of their range, so the shift isn't given as a value."]}, "run_times": {"this_property": ["r²SCAN single point with electric field gradients (5 atoms, 4,500 k-points): 83 s on 4 vCPUs (Intel Xeon).", "r²SCAN single point with electric field gradients on a coarser k-mesh as a check (5 atoms, 2,025 k-points): 21 s on 4 vCPUs (Intel Xeon).", "r²SCAN single point (5 atoms, 972 k-points): 16 s on 4 vCPUs (AMD EPYC).", "Together these used 8.0 vCPU-minutes."]}}